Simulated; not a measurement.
{"formula": "RbEu(SeO4)2", "space_group": "C2/m", "property": "Bader charges", "method": {"name": "r²SCAN, with Bader's analysis of the density", "program": "our DFT code", "known_error": "In our tests on over 100 crystals, our DFT code's and VASP's mean charges of an element differed by 0.01 e in the median, and by about 0.3 e at most, in perchlorates, where our DFT code's match a calculation with all the electrons."}, "notes": ["Sites are numbered by element in the order of the structure's list, and are given only where an element's atoms differ by 0.05 e or more.", "A Bader charge is not an oxidation state: in a salt it's usually smaller, and in an alloy it also counts how the atoms share the space.", "Our own script averages the atoms' charges, and gives any maximum of the density on a bond between two like atoms of a non-metal or metalloid to those atoms.", "The remaining notes are on the crystal's structure and ground state.", "r²SCAN puts Eu's filled 4f levels too high, which narrows the gap of a compound of divalent Eu or closes it, and its volume can be 5% too small. It also binds trivalent Eu too weakly, by about 0.6 eV for each Eu atom beyond its usual error, in our test against measurement.", "Beside the open 4f shell of trivalent Ce, Eu or Yb, the gap in r²SCAN usually opens at the 4f levels, and was 4 to 8 times too narrow in our tests on five oxides.", "r²SCAN can choose the wrong magnetic order, or give one to a crystal that really has none."], "caution": "The crystal's structure or ground state is in some doubt; see the notes after the results.", "values": {"mean_charges_e": {"Rb": 0.92, "Eu": 2.24, "Se": 3.0, "O": -1.15}, "charges_of_unlike_sites_e": {"O1": -1.16, "O2": -1.09, "O3": -1.17}, "mean_basin_volumes_Å3": {"Rb": 27.9, "Eu": 15.7, "Se": 8.6, "O": 18.6}}, "structure": {"cell": {"a": 8.916, "b": 5.832, "c": 8.615, "beta": 93.6}, "sites": [["Rb", "2a", 0, 0, 0], ["Eu", "2c", 0, 0, 0.5], ["Se", "4i", 0.3785, 0, 0.7194], ["O", "4i", 0.2498, 0, 0.5729], ["O", "4i", 0.3116, 0, 0.8893], ["O", "8j", 0.0165, 0.2695, 0.3025]], "relaxed_in": "r²SCAN", "starting_structure": "a guess, made by putting other elements into another crystal's structure, and relaxing or resizing it with learned potentials"}, "ground_state": {"method": "r²SCAN", "program": "our DFT code", "energy_above_hull_meV_per_atom": 0, "magnetic_order": "ferromagnetic", "kind_of_order_is_decided_in_this_method": false}, "notes_on_the_results": {"notes": ["The basins leave out 6% of the cell, where the density is under 0.001 electrons per bohr³.", "The remaining notes are on the crystal's structure and ground state.", "Its Eu has a moment of about 6 μB, which marks it as trivalent, or nearly so. The real trivalent ion has no moment in its ground state, since its orbital moment, which is left out here, cancels its spin. r²SCAN also puts its one empty majority-spin 4f level at or just above the Fermi level, which closes any real gap or makes it far too narrow.", "The magnetic order is undecided, since the lowest states are too close to rank with confidence."]}, "run_times": {"this_property": ["Our DFT code, r²SCAN single point with Bader charges (12 atoms, 196 k-points, spin-polarised): 29 s on 16 vCPUs (Intel Xeon)."]}}